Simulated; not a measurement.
{"formula": "Nb2CS2", "space_group": "P-3m1", "property": "orbital make-up of the electronic states", "method": {"name": "r²SCAN+rVV10, with Löwdin's projections of the states", "program": "our DFT code", "known_error": "In our tests on 61 crystals, our DFT code and VASP agreed within 0.05 eV on a centre and 1 point on a share nine times in ten, but another choice of orbitals often changes a share by 10 to 60% of itself, and typically moves a centre by 0.1 eV, or by 0.3 for an early metal's d and 0.7 for a metal's p."}, "notes": ["Our DFT code projects the states on free atoms' orbitals, made orthogonal by Löwdin's method, and our own script averages over energy, so counts and shares are approximate.", "A shell's centre is the mean energy of the middle 80% of its filled states, over all its element's atoms, and its marks are the means around their 10% and 90% points. Its count includes its share of the bonds, so a formally empty shell has one too.", "Energies are from the Fermi level, and states are counted down to −17 eV. A shell may have gaps between its marks, so its centre is a mean and needn't be a level. Weight in a distant band can pull a mark far out, and the centre too.", "Densities of states are of both spins, and are converged to about 5%, except beside narrow peaks and in dips. Those at the Fermi level are averaged over about 0.1 eV, so beside a steep edge they take in its tail.", "The rest of the states lies in shells that aren't named, such as most elements' outer s, or in no orbital, as between the atoms. Most metals' empty p shells aren't projected on, so their neighbours' counts and shares take in part of that weight."], "values": {"filled_shells": {"Nb 4d": {"electrons_per_atom": 3.9, "centre_eV": null, "lower_mark_eV": null, "upper_mark_eV": -1.2}, "C 2p": {"electrons_per_atom": 3.2, "centre_eV": -4.6, "lower_mark_eV": -6.1, "upper_mark_eV": -2.1}, "S 3p": {"electrons_per_atom": 4.4, "centre_eV": -3.38, "lower_mark_eV": -5.4, "upper_mark_eV": -1.5}}, "states_at_the_fermi_level_per_eV_per_atom": 0.29, "mean_states_per_eV_per_atom_in_ranges_from_the_fermi_level": {"−1.5 to 0 eV": 0.29, "−0.3 to 0 eV": 0.2, "0 to 0.3 eV": 0.35, "0 to 1.5 eV": 0.31}, "shares_at_the_fermi_level_percent": {"Nb 4d": 54, "S 3p": 35, "C 2p": 9, "the rest": 2}, "states_at_the_fermi_level_per_eV_per_atom_of_its_element": {"Nb 4d": 0.39, "C 2p": 0.13, "S 3p": 0.25}}, "structure": {"cell": {"a": 3.279, "c": 8.64}, "sites": [["Nb", "2d", "1/3", "2/3", 0.1379], ["C", "1a", 0, 0, 0], ["S", "2d", "1/3", "2/3", 0.6746]], "relaxed_in": "r²SCAN+rVV10", "starting_structure": "a measured one from the Crystallography Open Database"}, "ground_state": {"method": "r²SCAN+rVV10", "program": "our DFT code", "energy_above_hull_meV_per_atom": 36, "magnetic_order": "none"}, "notes_on_the_results": {"notes": ["Part of Nb 4d lies far down, among the s bands, which pull its lower mark down to −9.9 eV, and can pull its centre too, which comes out at −4.15 eV, so neither is given as a value.", "Within 1.5 eV of the Fermi level the density of states, per eV and atom and averaged over about 0.1 eV, is highest (0.65) at the upper end of that range. Within 1.5 eV of the Fermi level it is lowest (0.17) at −0.25 eV."]}, "run_times": {"this_property": ["Our DFT code, r²SCAN+rVV10 single point with density of states (5 atoms, 576 k-points, 4,232-point k-mesh for the density of states): 8 s on 16 vCPUs (AMD EPYC)."]}}